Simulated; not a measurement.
{"formula": "Nb2VRu", "space_group": "P4/mmm", "property": "plasma frequency and Fermi velocity", "method": {"name": "r²SCAN", "program": "The DFT code and BoltzTraP2 26.3.1", "known_error": "In our tests on 28 metals, its plasma frequencies missed the measured ones by 13% in the median and were mostly too high, most of all in the magnets Fe and FeSn, at 1.7 and 2.6 times the measured."}, "notes": ["BoltzTraP2 interpolated the bands from 756 irreducible k-points. The sums over the Fermi surface are at 300 K, without spin–orbit coupling. The plasma frequency is Drude's, unscreened. All electrons are taken to have one mean free path λ, which isn't calculated. Correlations that make electrons heavier are left out."], "values": {"plasma_frequency_eV": 5.41, "rms_fermi_velocity_1e5_m_per_s": 5.67, "resistivity_times_mean_free_path_1e-16_ohm_m2": 10.2, "lowest_plasma_frequency_eV": 5.14, "highest_plasma_frequency_eV": 5.54, "resistivity_times_mean_free_path_along_best_axis_1e-16_ohm_m2": 9.76, "resistivity_times_mean_free_path_along_worst_axis_1e-16_ohm_m2": 11.3}, "structure": {"cell": {"a": 4.458, "c": 3.144}, "sites": [["Nb", "2e", 0, 0.5, 0.5], ["V", "1a", 0, 0, 0], ["Ru", "1c", 0.5, 0.5, 0]], "relaxed_in": "r²SCAN", "starting_structure": "a calculated one from the Alexandria database"}, "ground_state": {"method": "r²SCAN", "program": "dft", "energy_above_hull_meV_per_atom": 27, "magnetic_order": "none"}, "notes_on_the_results": {"notes": ["The plasma frequency is 5.54 eV in the ab plane and 5.14 along c, with a root mean square of 5.41. On their own k-mesh, these sums have 0.54 states per eV and atom at the Fermi level.", "The resistivity times λ is 9.76 × 10⁻¹⁶ Ω m² in the ab plane and 11.3 along c, with a harmonic mean of 10.2."]}, "run_times": {"this_property": ["r²SCAN single point with band energies, 5 runs (4 atoms, 686 k-points): from 9 s (bands at 125 k-points) to 18 s (bands at 756 k-points) on 4 vCPUs (AMD EPYC), summing to 65 s.", "BoltzTraP2, band interpolation and Boltzmann transport, 3 runs (4 atoms, 6 bands): from 8 s (125 irreducible k-points) to 11 s (756 irreducible k-points) on 4 vCPUs (AMD EPYC), summing to 28 s.", "Together these used 6.2 vCPU-minutes."]}}